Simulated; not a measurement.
{"formula": "Cu3Ni4ZrO12", "space_group": "Im-3", "property": "magnetic ground state among collinear orders", "method": {"name": "r²SCAN+U (U = 2.4 eV on Ni)", "program": "dft", "known_error": "On oxides and halides with a U in our tests, it told rightly whether a magnet has a net moment or is an antiferromagnet in 158 of 184, missed measured ordered moments by 0.3 μB on average, and gave an order to 10 of 11 that really have none. Its competing phases and elements may have used any of our builds. Put on one zero, their energies agreed within 0.13 meV per atom in nine of ten, but about one magnetic run in fifty ended in another state."}, "notes": ["The moments are spins alone, and a site's is that within a sphere whose radius is about 0.4 of its atom's shortest bond.", "The polarisation is averaged over about 0.1 eV.", "r²SCAN binds monovalent Cu in oxides too weakly against divalent Cu and the metal, by about 0.1 eV for each Cu atom in our test against measurement. So it makes Cu₂O unstable against CuO and Cu, though the real one is stable."], "caution": "Some of these results are doubtful; see the notes after them.", "structure": {"cell": {"a": 7.162}, "sites": [["Cu", "6b", 0, 0.5, 0.5], ["Ni", "8c", 0.25, 0.25, 0.25], ["Zr", "2a", 0, 0, 0], ["O", "24g", 0, 0.1654, 0.2993]], "relaxed_in": "r²SCAN+U (U = 2.4 eV on Ni)", "starting_structure": "a calculated one from the Open Quantum Materials Database"}, "values": {"magnetic_order": "ferromagnetic", "kind_of_order_is_decided_in_this_method": true, "net_moment_μB_per_formula_unit": 5.0, "magnetisation_T": 0.32, "site_moments_μB": {"Cu": 0.11, "Ni": 1.22, "O": -0.03}, "spin_polarisation_at_fermi_level_percent": 100, "whole_band_gap_of_the_insulating_spin_eV": 1.55, "list_of_orders": [{"order": "parallel spins", "energy_meV_per_magnetic_atom": 0}, {"order": "spins opposed in 1/6 of the Ni–Ni pairs at 3.58 Å and 1/3 at 5.06 Å", "energy_meV_per_magnetic_atom": 28}, {"order": "spins opposed in 1/3 of the Ni–Ni pairs at 3.58 Å and half at 5.06 Å", "energy_meV_per_magnetic_atom": 52}, {"order": "spins opposed in 1/3 of the Ni–Ni pairs at 3.58 Å and 2/3 at 5.06 Å", "energy_meV_per_magnetic_atom": 86}, {"order": "spins opposed in all of the Ni–Ni pairs at 3.58 Å and none at 5.06 Å", "energy_meV_per_magnetic_atom": 299}]}, "ground_state": {"method": "r²SCAN+U", "program": "dft", "energy_above_hull_meV_per_atom": 67}, "notes_on_the_results": {"notes": ["By their coarse meshes of k-points, the list's energies can be several meV off.", "This is the lowest state found from 12 collinear starts. The list's distances and energies, per Ni, are from rougher runs with fewer k-points, on the structure relaxed from parallel spins. With the two compared states relaxed and with the full k-points, the best other state lies 27 meV per Ni higher. The best other state turns over less often than the simplest orders do, as with two layers up and two down, or unevenly, as with one spin in four. Against parallel spins, the lowest of the simplest lies at +83 meV per Ni with the full k-points. The list leaves out further states, from +145 up.", "The Ni ions lie on a symmetry axis and, by a rough count from the net moment, may have their d level partly filled, and no run started from a Jahn–Teller distortion that alternates from ion to ion. So r²SCAN+U could have missed a gap that needs such a distortion, or an order of the orbitals or charges.", "The electrons with a U may settle in several states, and this is the lowest that a search found in this cell.", "It is a half-metal, with its gap in the minority spin.", "The crystal comes out as a metal with its U, which suits insulators: a U favours moments, and an order of charges or orbitals that would open a gap can be missed."]}}